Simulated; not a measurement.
{"material": "amorphous GeO₂", "defect": "Zn in place of Ge", "method": "These results are calculated by density functional theory, in the hybrid HSE06 unless a key names another functional. The film is modelled by 6 periodic cells, with no surface, which were chosen from 11 for a low energy and a wide gap. First the learned potential PET-MAD-S 1.6 quenched them from the melt at about 60 K/ps, with springs to keep hot anions from pairing. r²SCAN then aged each by keeping whichever of over 100 local disturbances lowered it, and r²SCAN+rVV10 relaxed it to zero stress. Plain r²SCAN then relaxed its atoms once more. Each site is a random Ge atom of a cell. The film only relaxes about the defect, and isn't melted or annealed with it, so an impurity that was there during growth may be bonded otherwise. Our plane-wave PAW DFT code relaxed each charge at fixed volume and spin, first in r²SCAN (500 eV) from distorted starts and from the neighbouring charges' structures, and then in HSE06 (450 eV) from the best of those, at the k-point (¼, ¼, ¼), with Γ too for the band edges. Spin–orbit coupling and zero-point motion are left out. Charged cells have Kumagai and Oba's correction, and vertical levels that of Gake et al., both in our own code, with the film's dielectric constants from perturbation theory in r²SCAN, at Γ in one to three of its cells.", "known_error": "In our tests, mostly on vacancies, H and main-group guests in oxides and nitrides, a site's thermodynamic level in HSE06 moved by 0.05 eV in VASP at the same structures (root mean square), by 0.2 in a cell four times as large, and by 0.2 with 60% more starts, which moved a mean of six sites by 0.1. Most hardly moved, and a few by 1 eV or more. Those starts moved HSE06's vertical levels by 0.4 eV, and formation energies in both HSE06 and r²SCAN by 0.2, apart from two sites in Si₃N₄. Where we compared them, HSE06's gaps of such cells lay from about 1.5 eV under measured ones (SiO₂ and AlN) to about 1 over (Nb₂O₅), so whether a level near an edge is in a real film's gap isn't settled.", "check_against_measurements": "In HSE06, eleven vertical levels in amorphous oxides were 0.9 eV from measured absorption, photoemission and detrapping energies (root mean square), which misses our bar of 0.6, though an absorption also has the attraction that these leave out. The error in a change was 1.2 eV, against 2.1 for predicting none. HSE06's thermodynamic levels in two silicate glasses failed against redox potentials in melts: under 80% of pairs were in order, and changes were worse than predicting none. A melt compensates each charge and these cells don't, and the errors follow the defect's charge, by about 1 eV for each unit.", "definitions": "A level is the Fermi level at which two relaxed charges are equal in energy, whatever barrier lies between them. A vertical level keeps the atoms of its first charge, and has no attraction between electron and hole. Each method's edges are its own highest filled and lowest empty levels of the same cell with nothing added. They can be tail states, and they and the film's own traps can lie on the miscoordinated atoms that a fast quench leaves. U is the level at which a charge gains an electron less that at which it loses one. It is given only at sites where every carrier is on or beside the defect, and the spin on the Zn changes in both steps with no bond between anions made or broken, so its mean needn't be the difference of the mean levels. A carrier counts as spread if under about half of it lies in a sphere of 15 atoms' volume. So small a cell can't hold a shallow, hydrogen-like state. A state with no unpaired electron is spin-restricted. Each method has its own state of each charge, which is the lowest that it found, except that one with a spread carrier has to be 0.7 eV lower to count, and one with a carrier trapped elsewhere 0.5 eV. Charges that weren't tried can be lower, as the film itself can trap further carriers. A bond is any contact within 0.45 Å of the covalent radii's sum that no third atom bridges at over 80°. Formation energies have the Fermi level at the method's own valence edge, and exchange atoms with hcp Zn and Ge. They leave out what the glass itself gained, where undoing the defect shows a gain. If the Zn held all the change, its formal valence would be the charge plus 4. An atom's spin or share is that in its Voronoi cell.", "charges_tried": ["0", "−1", "−2"], "site": "1 of 6", "place_angstrom": [4.9, 8.51, 4.62], "bonds_of_the_Ge_that_was_there_in_r2scan": "O at 1.73, O at 1.73, O at 1.75, O at 1.75 Å", "the_host_cells_atoms_by_number_of_bonds_in_r2scan": {"Ge": {"4": 36}, "O": {"2": 72}}, "structure_before_relaxing_made_from_the_r2scan_host": {"lattice_angstrom": [[11.444, -0.068, -0.373], [-0.068, 12.42, 0.459], [-0.373, 0.459, 12.699]], "positions_angstrom": {"Ge1": [3.76, 1.46, 8.54], "Ge2": [0.64, 10.19, 10.14], "Ge3": [9.76, 11.11, 5.65], "Ge4": [7.08, 12.01, 9.67], "Ge5": [5.91, 4.74, 8.58], "Ge6": [6.96, 0.12, 1.42], "Ge7": [3.32, 8.8, 7.38], "Ge8": [0.88, 7.41, 3.14], "Ge9": [10.49, 8.45, 7.55], "Ge10": [5.76, 1.45, 11.22], "Ge11": [6.03, 5.96, 5.7], "Ge12": [4.54, 4.21, 11.34], "Ge13": [0.27, 11.69, 3.42], "Ge14": [8.16, 3.76, 5.12], "Ge15": [1.44, 3.83, 12.11], "Ge16": [4.86, 7.42, 12.42], "Ge17": [2.68, 9.98, 2.54], "Ge18": [5.54, 9.24, 9.69], "Ge19": [11.09, 4.19, 6.23], "Ge20": [-0.17, 1.21, 6.78], "Ge21": [9.24, 10.26, 10.93], "Ge22": [9.39, 7.96, 2.38], "Ge23": [6.57, 2.08, 7.36], "Ge24": [7.41, 10.18, 3.67], "Ge25": [11.04, 1.77, 0.88], "Ge26": [1.26, 6.89, 6.11], "Ge27": [7.54, 7.35, 8.1], "Ge28": [8.21, 2.91, 2.11], "Ge29": [0.89, 6.27, 0.23], "Ge30": [9.81, 11.58, 0.73], "Ge31": [2.2, 9.34, 12.5], "Ge32": [7.41, 5.89, 1.35], "Ge33": [0.74, 2.91, 9.08], "Ge34": [9.13, 7.42, 12.09], "Ge35": [1.94, 11.64, 7.79], "O36": [2.0, 11.35, 3.38], "O37": [0.73, 11.54, 9.04], "O38": [10.75, 7.72, 3.42], "O39": [8.85, 8.56, 10.79], "O40": [8.56, 11.0, 12.35], "O41": [9.99, 7.98, 0.74], "O42": [-0.13, 2.69, 5.87], "O43": [2.2, 10.05, 10.9], "O44": [10.34, 1.03, 12.32], "O45": [4.0, 8.82, 8.98], "O46": [7.2, 0.84, 10.44], "O47": [-0.19, 7.68, 6.62], "O48": [9.27, 7.39, 8.2], "O49": [3.12, 3.36, 11.92], "O50": [4.82, 2.18, 7.36], "O51": [8.93, 3.19, 3.67], "O52": [0.53, 3.16, 10.78], "O53": [8.59, 9.48, 2.59], "O54": [8.43, 6.52, 2.62], "O55": [9.79, 12.65, 6.44], "O56": [5.65, 8.4, 11.22], "O57": [6.99, 0.42, 7.7], "O58": [0.75, 5.27, 5.72], "O59": [0.22, 4.37, 8.26], "O60": [11.0, 10.74, 1.7], "O61": [6.97, 1.68, 2.2], "O62": [11.59, 8.7, 8.89], "O63": [5.23, 5.09, 7.0], "O64": [6.9, 4.88, 4.66], "O65": [10.4, 6.26, 11.86], "O66": [4.81, 5.71, 12.12], "O67": [1.22, 12.79, 6.71], "O68": [9.61, 2.77, 1.06], "O69": [6.83, 8.86, 8.59], "O70": [6.88, 6.09, 9.13], "O71": [2.57, 7.23, 7.22], "O72": [4.83, 6.77, 4.71], "O73": [4.55, 9.16, 6.2], "O74": [8.69, -0.15, 1.33], "O75": [0.0, 0.98, 2.76], "O76": [1.9, 7.39, 4.55], "O77": [6.58, 8.83, 4.34], "O78": [4.05, 9.3, 3.34], "O79": [2.1, 10.03, 7.13], "O80": [0.99, 2.8, 0.84], "O81": [7.37, 2.39, 5.86], "O82": [7.71, 6.5, 12.42], "O83": [2.35, 2.47, 8.58], "O84": [0.73, 8.37, 12.38], "O85": [6.99, 3.35, 8.51], "O86": [9.37, 4.56, 6.12], "O87": [4.39, 1.25, 10.16], "O88": [9.79, 9.9, 6.9], "O89": [6.29, 11.24, 2.87], "O90": [8.56, 11.1, 9.56], "O91": [7.15, 7.08, 6.42], "O92": [11.1, 10.93, 4.53], "O93": [5.89, 3.14, 11.66], "O94": [1.48, 8.75, 2.23], "O95": [4.52, 4.48, 9.6], "O96": [3.01, 10.24, 0.84], "O97": [10.94, 10.61, 10.99], "O98": [3.29, 8.02, 12.79], "O99": [8.21, 11.12, 4.89], "O100": [0.92, 6.08, 1.99], "O101": [5.96, 0.07, 0.0], "O102": [3.44, 12.25, 8.41], "O103": [5.73, 10.94, 10.03], "O104": [7.15, 4.21, 1.62], "O105": [1.58, 5.57, 12.19], "O106": [-0.32, 1.65, 8.48], "O107": [6.05, 6.98, 1.27], "Zn108": [4.9, 8.51, 4.62]}}, "gap_in_hse06_ev": 5.41, "gap_in_r2scan_ev": 4.13, "levels": [{"charges": "0/−1", "above_valence_edge_in_hse06_ev": 2.92, "below_conduction_edge_in_hse06_ev": 2.49, "above_valence_edge_in_r2scan_ev": 1.74, "notes_on_hse06": ["Here the spin changes on the atoms beside the Zn, and hardly on the Zn itself."]}, {"charges": "−1/−2", "above_valence_edge_in_hse06_ev": 3.44, "below_conduction_edge_in_hse06_ev": 1.97, "above_valence_edge_in_r2scan_ev": 2.58, "notes_on_hse06": ["Here the spin changes on the atoms beside the Zn, and hardly on the Zn itself."]}], "vertical_levels": [{"from_charge": "−1", "to_charge": "0", "above_valence_edge_in_hse06_ev": 0.87, "below_conduction_edge_in_hse06_ev": 4.54}, {"from_charge": "−1", "to_charge": "−2", "above_valence_edge_in_hse06_ev": 5.11, "below_conduction_edge_in_hse06_ev": 0.3}, {"from_charge": "−2", "to_charge": "−1", "above_valence_edge_in_hse06_ev": 2.23, "below_conduction_edge_in_hse06_ev": 3.18}], "states_in_hse06": [{"charge": "0", "unpaired_electrons": 0, "carriers": "on or beside the defect", "lowest_of_the_charges_tried_at_fermi_levels": "below 2.92 eV", "formation_energy_in_r2scan_ev": 4.7, "bonds_of_the_added_Zn": "O at 1.80, O at 1.80, O at 2.33 Å", "new_bonds_between_anions": ["O73–O77 at 1.44 Å"], "other_minima": [{"uncorrected_energy_over_this_in_hse06_ev": 0.22, "unpaired_electrons": 0}, {"uncorrected_energy_over_this_in_hse06_ev": 0.84, "unpaired_electrons": 2}], "unpaired_electrons_tried_in_either_method": [0, 2], "starts": {"HSE06": 4, "r²SCAN": 16}, "largest_force_ev_per_angstrom": 0.044, "relaxed_positions_of_atoms_that_moved_over_0.15_angstrom": {"Ge2": [0.67, 10.04, 9.79], "Ge3": [9.87, 11.21, 5.6], "Ge4": [7.18, 11.97, 9.78], "Ge6": [6.85, 0.08, 1.52], "Ge7": [3.91, 9.05, 6.87], "Ge8": [0.7, 7.54, 3.05], "Ge9": [10.46, 8.48, 7.29], "Ge11": [5.87, 5.77, 5.62], "Ge17": [2.53, 10.03, 2.23], "Ge18": [5.8, 9.14, 9.58], "Ge19": [11.19, 4.28, 6.34], "Ge20": [0.09, 1.27, 6.71], "Ge21": [9.47, 10.32, 10.84], "Ge22": [9.07, 7.84, 2.66], "Ge24": [7.16, 10.29, 4.14], "Ge26": [1.49, 7.11, 6.01], "Ge27": [7.62, 7.21, 7.83], "Ge31": [2.14, 9.29, 12.2], "Ge32": [7.28, 5.79, 1.34], "Ge34": [8.97, 7.58, 12.28], "Ge35": [2.2, 11.65, 7.51], "O36": [1.97, 11.49, 3.03], "O37": [0.82, 10.94, 8.31], "O38": [10.6, 7.63, 3.49], "O39": [8.96, 8.65, 10.91], "O40": [8.79, 11.07, 12.24], "O41": [9.5, 8.16, 0.99], "O42": [0.11, 2.82, 5.94], "O43": [2.22, 9.72, 10.51], "O45": [4.43, 9.05, 8.51], "O46": [7.21, 0.76, 10.59], "O47": [0.3, 8.24, 6.54], "O48": [9.33, 7.18, 7.5], "O50": [4.82, 1.99, 7.3], "O53": [7.94, 8.9, 3.44], "O54": [8.33, 6.27, 2.65], "O55": [10.04, 12.72, 6.45], "O56": [5.55, 8.12, 10.96], "O58": [0.85, 5.51, 6.03], "O59": [0.17, 4.3, 8.41], "O60": [10.7, 10.82, 1.91], "O61": [6.94, 1.61, 2.34], "O62": [11.16, 8.61, 8.89], "O63": [5.24, 4.91, 7.02], "O64": [6.97, 4.73, 4.76], "O65": [10.21, 6.36, 12.12], "O66": [4.75, 5.66, 12.29], "O67": [1.51, 12.94, 6.59], "O69": [7.19, 8.71, 8.62], "O70": [7.13, 5.94, 8.92], "O71": [3.01, 7.55, 6.76], "O72": [4.68, 6.19, 4.49], "O73": [5.1, 8.97, 5.5], "O74": [8.52, -0.09, 1.14], "O76": [1.9, 7.38, 4.32], "O77": [6.13, 9.97, 5.6], "O78": [3.92, 9.3, 2.86], "O79": [2.99, 10.48, 6.5], "O81": [7.53, 2.29, 6.0], "O82": [7.57, 6.57, 12.43], "O83": [2.54, 2.71, 8.7], "O85": [6.9, 3.19, 8.63], "O88": [9.62, 9.86, 6.67], "O90": [8.7, 11.17, 9.53], "O91": [6.83, 7.08, 6.29], "O92": [11.29, 11.03, 4.59], "O94": [1.12, 8.98, 2.23], "O95": [4.63, 4.62, 9.71], "O96": [2.68, 10.25, 0.48], "O97": [11.16, 10.71, 10.68], "O99": [8.37, 11.39, 4.74], "O101": [5.82, 0.09, 0.11], "O102": [3.23, 12.27, 8.75], "O103": [5.97, 10.77, 10.16], "O105": [1.42, 5.58, 12.1], "O106": [0.06, 1.47, 8.46], "Zn108": [4.17, 7.75, 3.75]}}, {"charge": "−1", "unpaired_electrons": 1, "carriers": "on or beside the defect", "lowest_of_the_charges_tried_at_fermi_levels": "above 2.92 eV and below 3.44 eV", "formation_energy_in_r2scan_ev": 6.44, "correction_included_in_hse06_ev": 0.3, "bonds_of_the_added_Zn": "O at 1.83, O at 1.89, O at 1.98, O at 2.06 Å", "atoms_with_most_spin": [{"atom": "O72", "spin": 0.73, "from_the_added_atom_angstrom": 2.1, "bonds": "Ge at 1.76, Zn at 2.06 Å"}, {"atom": "O73", "spin": 0.26, "from_the_added_atom_angstrom": 2.0, "bonds": "Ge at 1.72, Zn at 1.98 Å"}], "unpaired_electrons_tried_in_either_method": [1], "starts": {"HSE06": 3, "r²SCAN": 15}, "largest_force_ev_per_angstrom": 0.02, "relaxed_positions_of_atoms_that_moved_over_0.15_angstrom": {"Ge2": [0.7, 9.99, 9.88], "Ge3": [9.97, 11.0, 5.62], "Ge7": [3.46, 8.49, 7.3], "Ge9": [10.43, 8.22, 7.46], "Ge17": [2.74, 10.12, 2.39], "Ge19": [11.09, 4.01, 6.27], "Ge20": [0.06, 1.0, 6.87], "Ge26": [1.17, 6.71, 6.1], "Ge35": [2.24, 11.48, 7.57], "O36": [2.02, 11.55, 3.1], "O37": [0.86, 11.09, 8.55], "O38": [10.73, 7.88, 3.39], "O40": [8.75, 11.04, 12.26], "O42": [-0.12, 2.49, 5.99], "O43": [2.21, 9.89, 10.72], "O47": [-0.39, 7.29, 6.57], "O53": [8.45, 9.51, 2.41], "O55": [10.05, 12.39, 6.65], "O58": [0.84, 5.03, 5.81], "O59": [0.09, 4.17, 8.34], "O60": [10.88, 10.78, 1.82], "O62": [11.59, 8.46, 8.75], "O67": [1.51, 12.79, 6.68], "O71": [2.27, 7.21, 7.35], "O72": [4.83, 6.59, 4.57], "O73": [4.77, 8.03, 6.28], "O74": [8.64, 0.02, 1.08], "O77": [6.81, 9.02, 4.67], "O78": [4.16, 9.65, 3.13], "O79": [2.8, 10.05, 6.75], "O88": [9.79, 9.64, 6.69], "O89": [6.39, 11.36, 2.99], "O91": [7.3, 6.84, 6.44], "O92": [11.41, 10.95, 4.6], "O96": [2.85, 10.3, 0.63], "O97": [11.02, 10.61, 10.65], "O99": [8.61, 11.28, 4.61], "O102": [3.47, 12.2, 8.55], "O106": [-0.02, 1.37, 8.6], "Zn108": [4.98, 8.64, 4.41]}}, {"charge": "−2", "unpaired_electrons": 0, "lowest_of_the_charges_tried_at_fermi_levels": "above 3.44 eV", "formation_energy_in_r2scan_ev": 9.02, "correction_included_in_hse06_ev": 1.21, "bonds_of_the_added_Zn": "O at 1.89, O at 1.94, O at 1.94, O at 1.94 Å", "unpaired_electrons_tried_in_either_method": [0], "starts": {"HSE06": 2, "r²SCAN": 8}, "largest_force_ev_per_angstrom": 0.012, "relaxed_positions_of_atoms_that_moved_over_0.15_angstrom": {"Ge8": [0.88, 7.6, 3.14], "Ge17": [2.77, 10.12, 2.46], "O36": [2.01, 11.56, 3.14], "O38": [10.73, 7.89, 3.39], "O45": [3.95, 8.69, 9.1], "O47": [-0.22, 7.47, 6.65], "O53": [8.53, 9.58, 2.42], "O63": [5.3, 4.92, 6.99], "O72": [4.73, 6.56, 4.7], "O73": [4.7, 9.08, 6.4], "O74": [8.63, 0.03, 1.15], "O77": [6.8, 8.78, 4.42], "O78": [4.14, 9.6, 3.24], "O88": [9.84, 9.81, 6.71], "O91": [7.17, 6.89, 6.43], "O92": [11.26, 11.03, 4.5], "O94": [1.49, 8.92, 2.25], "O96": [2.93, 10.33, 0.69], "O99": [8.39, 11.24, 4.69]}}]}